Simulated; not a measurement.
{"formula": "FePdO4", "space_group": "I4_1md", "property": "magnetic ground state among collinear orders", "method": {"name": "r²SCAN+U (U = 2.5 eV on Fe)", "program": "dft", "known_error": "On oxides and halides with a U in our tests, it told rightly whether a magnet has a net moment or is an antiferromagnet in 158 of 184, missed measured ordered moments by 0.3 μB on average, and gave an order to 10 of 11 that really have none. Its competing phases and elements may have used one too. Put on one zero, their energies agreed within 0.13 meV per atom in nine of ten, but about one magnetic run in fifty ended in another state."}, "notes": ["The moments are spins alone, and a site's is that within a sphere whose radius is about 0.4 of its atom's shortest bond.", "A label such as O1 counts that element's sites, in the structure's order.", "The polarisation is averaged over about 0.1 eV.", "Moments that are too large can reverse the polarisation's sign, as they do in iron."], "caution": "Some of these results are doubtful; see the notes after them.", "values": {"magnetic_order": "ferromagnetic", "kind_of_order_is_decided_in_this_method": true, "net_moment_μB_per_formula_unit": 4.06, "magnetisation_T": 0.77, "site_moments_μB": {"Fe": 3.47, "Pd": 0.09, "O1": 0.07}, "spin_polarisation_at_fermi_level_percent": 19, "list_of_orders": [{"order": "parallel spins", "energy_meV_per_magnetic_atom": 0}, {"order": "spins opposed in 1/4 of the Fe–Fe pairs at 3.53 Å, half at 5.43 Å and 3/4 at 7.29 Å", "energy_meV_per_magnetic_atom": 34}, {"order": "spins opposed in 1/4 of the Fe–Fe pairs at 3.53 Å, half at 5.43 Å and half at 7.29 Å", "energy_meV_per_magnetic_atom": 43}, {"order": "spins opposed in half of the Fe–Fe pairs at 3.53 Å, all at 5.43 Å and half at 7.29 Å", "energy_meV_per_magnetic_atom": 70}, {"order": "spins opposed in all of the Fe–Fe pairs at 3.53 Å, none at 5.43 Å and all at 7.29 Å", "energy_meV_per_magnetic_atom": 170}]}, "structure": {"cell": {"a": 6.378, "c": 6.06}, "sites": [["Fe", "4a", 0, 0, 0], ["Pd", "4a", 0, 0, 0.4964], ["O", "8b", 0, 0.1914, 0.7552], ["O", "8b", 0, 0.1921, 0.2384]], "relaxed_in": "r²SCAN+U (U = 2.5 eV on Fe)", "starting_structure": "a calculated one from the Alexandria database"}, "ground_state": {"method": "r²SCAN+U", "program": "dft", "energy_above_hull_meV_per_atom": 95}, "notes_on_the_results": {"notes": ["By their coarse meshes of k-points, the list's energies can be several meV off.", "This is the lowest state found from 12 collinear starts. The list's distances and energies, per Fe, are from rougher runs with fewer k-points, on the structure relaxed from parallel spins. With the two compared states relaxed and with the full k-points, the best other state lies 12.5 meV per Fe higher. The list leaves out further states, from +86 up.", "The electrons with a U may settle in several states, and this is the lowest that a search found in this cell.", "It isn't a half-metal: the minority spin has a gap of 0.59 eV, but the Fermi level lies 0.11 eV below it.", "The crystal comes out as a metal with its U, which suits insulators: a U favours moments, and an order of charges or orbitals that would open a gap can be missed."]}}